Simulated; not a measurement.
{"formula": "Sc6SiSe5", "space_group": "C2/m", "property": "plasma frequency and Fermi velocity", "method": {"name": "r²SCAN", "program": "The DFT code and BoltzTraP2 26.3.1", "known_error": "In our tests on 28 metals, its plasma frequencies missed the measured ones by 13% in the median and were mostly too high, most of all in the magnets Fe and FeSn, at 1.7 and 2.6 times the measured."}, "notes": ["BoltzTraP2 interpolated the bands from 1828 irreducible k-points. The sums over the Fermi surface are at 300 K, without spin–orbit coupling. The plasma frequency is Drude's, unscreened. All electrons are taken to have one mean free path λ, which isn't calculated. Correlations that make electrons heavier are left out."], "values": {"plasma_frequency_eV": 3.58, "rms_fermi_velocity_1e5_m_per_s": 4.44, "resistivity_times_mean_free_path_1e-16_ohm_m2": 18.1, "lowest_plasma_frequency_eV": 3.26, "highest_plasma_frequency_eV": 3.87, "resistivity_times_mean_free_path_along_best_axis_1e-16_ohm_m2": 16.1, "resistivity_times_mean_free_path_along_worst_axis_1e-16_ohm_m2": 21.2}, "structure": {"cell": {"a": 6.697, "b": 11.611, "c": 6.709, "beta": 109.38}, "sites": [["Sc", "4i", 0.236, 0, 0.7616], ["Sc", "8j", 0.2371, 0.1576, 0.2388], ["Si", "2a", 0, 0, 0], ["Se", "2d", 0, 0.5, 0.5], ["Se", "4g", 0, 0.3337, 0], ["Se", "4h", 0, 0.1707, 0.5]], "relaxed_in": "r²SCAN", "starting_structure": "a calculated one from the Alexandria database"}, "ground_state": {"method": "r²SCAN", "program": "dft", "energy_above_hull_meV_per_atom": 0, "magnetic_order": "none"}, "notes_on_the_results": {"notes": ["The plasma frequency is 3.87 eV at 35° from the normal to the bc plane, 3.58 along b and 3.26 at 35° from c, with a root mean square of 3.58.", "The resistivity times λ is 16.1 × 10⁻¹⁶ Ω m² at 33° from the normal to the ab plane, 17.8 along b and 21.2 at 33° from a, with a harmonic mean of 18.1."]}, "run_times": {"this_property": ["r²SCAN single point with band energies, 7 runs (12 atoms, 192 k-points): from 12 s (bands at 94 k-points) to 71 s (bands at 1,828 k-points) on 16 vCPUs, summing to 3.7 min.", "BoltzTraP2, band interpolation and Boltzmann transport, 4 runs (12 atoms): from 3 s (6 bands, 94 irreducible k-points) to 14 s (6 bands, 1,828 irreducible k-points) on 4 vCPUs (Intel Xeon), summing to 25 s.", "Together these used 61 vCPU-minutes."]}}